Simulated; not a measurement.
{"material": "amorphous As₁₄Te₇₄Se₁₂", "nominal_atomic_percent": {"As": 14.0, "Se": 12.0, "Te": 74.0}, "how_its_cells_were_made": "A learned potential (a NEP) cooled 6 melts of about 100 atoms (starting temperature 1200 K) at 0.7 K/ps, under 0.3 GPa, and another, PET-MAD, annealed them. VASP, in r²SCAN+rVV10 without spin, then relaxed each glass's atoms and volume at 0 K. The melts were cooled under a load, which was chosen to bring six trial glasses near their measured densities. So fast a quench leaves more disorder than a real glass has, and the composition may really crystallise or unmix.", "cell": "Number 1 of 6. One cell's values scatter about the glass's.", "atoms_in_the_cell": {"As": 14, "Se": 12, "Te": 74}, "structure": {"method": "A learned potential's quench, last relaxed in r²SCAN+rVV10 by our DFT code.", "cubic_cell_side_angstrom": 15.126, "positions_angstrom": {"As": [[8.95, 14.22, 9.69], [7.99, 2.18, 7.94], [13.89, 3.96, 10.76], [6.18, 3.6, 4.98], [13.22, 10.25, 4.95], [10.79, 8.32, 7.19], [14.92, 4.06, 1.69], [5.8, 10.31, 0.79], [7.68, 8.12, 9.61], [6.13, 14.34, 7.75], [10.05, 8.82, 3.62], [5.25, 12.91, 10.83], [10.65, 2.34, 11.58], [8.31, 10.86, 13.24]], "Se": [[11.28, 10.57, 6.35], [8.6, 9.31, 7.67], [8.43, 3.42, 5.96], [10.48, 7.01, 5.15], [8.2, 10.44, 0.52], [7.48, 12.27, 10.06], [1.97, 10.26, 4.27], [12.29, 9.34, 2.91], [4.11, 13.57, 8.82], [9.9, 0.23, 12.73], [5.35, 0.17, 5.69], [15.08, 3.56, 8.68]], "Te": [[1.62, 13.94, 5.47], [14.11, 8.06, 6.34], [5.56, 0.04, 12.23], [2.38, 4.36, 1.35], [8.74, 5.3, 13.75], [7.08, 13.92, 14.2], [12.82, 10.42, 12.32], [0.23, 13.17, 8.55], [5.23, 12.95, 0.91], [13.88, 12.38, 1.08], [11.64, 4.85, 9.71], [11.44, 1.78, 3.1], [7.33, 12.73, 3.92], [14.81, 6.89, 14.19], [4.75, 3.96, 7.24], [11.21, 4.01, 13.6], [12.36, 7.46, 10.64], [1.58, 4.73, 5.4], [14.04, 5.02, 4.76], [5.23, 9.17, 9.07], [0.82, 5.98, 8.35], [4.22, 7.48, 2.87], [9.4, 14.3, 7.04], [5.98, 9.74, 3.37], [10.59, 4.86, 2.2], [15.03, 6.91, 10.96], [3.45, 2.0, 10.29], [10.25, 13.33, 0.97], [1.65, 14.02, 12.87], [3.01, 2.84, 3.63], [11.07, 12.73, 9.92], [2.5, 8.93, 1.13], [13.08, 1.45, 11.19], [7.16, 12.11, 6.63], [10.87, 1.03, 0.47], [14.39, 10.31, 8.2], [6.05, 5.87, 11.85], [1.85, 1.15, 14.5], [8.11, 6.08, 8.09], [2.0, 14.76, 2.75], [2.18, 8.26, 6.01], [3.57, 11.99, 5.19], [13.48, 13.26, 3.61], [3.58, 6.12, 10.51], [4.96, 7.97, 6.55], [11.63, 13.28, 12.61], [10.55, 1.57, 8.11], [7.87, 3.99, 9.9], [7.44, 1.37, 2.92], [13.25, 14.54, 7.46], [5.83, 7.69, 13.99], [0.31, 10.31, 13.21], [6.83, 6.03, 4.16], [14.18, 0.98, 14.97], [9.55, 8.58, 12.54], [14.45, 1.38, 5.93], [14.14, 6.48, 2.27], [5.08, 1.27, 1.52], [3.41, 1.57, 6.61], [11.35, 8.83, 14.59], [14.2, 1.01, 2.94], [2.45, 4.02, 11.92], [10.25, 13.08, 3.68], [1.58, 12.41, 1.31], [5.59, 2.96, 14.48], [1.18, 0.43, 10.61], [1.93, 9.57, 8.77], [1.99, 11.18, 11.2], [8.23, 3.53, 0.9], [2.62, 7.27, 14.06], [14.46, 4.09, 14.22], [9.49, 7.34, 1.39], [5.95, 5.26, 1.53], [5.87, 10.1, 12.58]]}}, "density": {"method": "The volume that VASP's r²SCAN+rVV10 gave after the learned potential's quench.", "known_error": "It was about 4% under the measured density in 32 chalcogenide glasses and films.", "g_per_cm3": 5.49}, "thermal_conductivity": {"method": "Calculated by the harmonic theory of Allen and Feldman, in r²SCAN+rVV10 without spin, by our plane-wave PAW DFT code. That relaxed the cell's atoms again at its volume, to 0.003 eV/Å, and found its force constants by perturbation theory, at 300 eV and Γ. They were interpolated to 4×4×4 wavevectors. The long-ranged forces of the Born charges are left out in this cell, where the filled and empty levels at that k-point, which may be a defect's, lie within 0.5 eV, and the levels there are smeared by 0.05 eV. A mode's diffusivity sums its couplings to the others by the heat flux, and we gave that sum's delta function a Gaussian's standard deviation of 0.27 meV, which is four spacings of the lower half of the modes. The modes have Bose–Einstein statistics, and the structure is frozen at every temperature. Anharmonicity, the long free paths of sound waves, any electrons' heat and a film's interfaces are left out.", "known_error": "It usually reads low, and it failed its check on changes. For about 35 chalcogenide glasses and films at room temperature, it gave a median of about 0.75 of the measured value, and 0.6 to 1.15 for eight in ten. Most bulk selenides read about 0.7, as did Ge₂Sb₂Te₅, the best-measured film, while one laboratory's films and two Te-rich glasses mostly read high. It followed the changes among bulk Ge–Ga–Se glasses, but among like tellurides it did worse than assuming none. Other temperatures are unchecked, and many such glasses soften or crystallise below 600 K.", "cautions": ["Some of these results are doubtful; see the notes after them."], "at_300_k_w_per_m_k": 0.138, "along_x_y_and_z_at_300_k_w_per_m_k": [0.133, 0.148, 0.134], "by_temperature_w_per_m_k": {"100 K": 0.131, "150 K": 0.135, "200 K": 0.137, "250 K": 0.138, "300 K": 0.138, "400 K": 0.138, "500 K": 0.139, "600 K": 0.139}, "notes_on_the_results": {"cautions": ["In this cell, some interpolated modes away from Γ are imaginary, and are left out."]}}, "run_times": ["r²SCAN+rVV10 relaxation, perturbation theory and Allen–Feldman sums in our DFT code (100 atoms): 3,174 s on 16 vCPUs (AMD EPYC)."]}